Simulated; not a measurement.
{"formula": "Hf3Cu4Ge2", "space_group": "P-62m", "property": "phonon-limited electrical resistivity", "method": {"name": "Harmonic phonons and their coupling to the electrons by linear response in PBEsol, with spin–orbit coupling, and then the Boltzmann equation, whose result our own script scales to the converged plasma energy", "program": "dft", "known_error": "In our tests on 16 heavy metals it gave 0.6 to 1.3 times the measured resistivities, and typically 0.85 times."}, "notes": ["The mesh of phonons stands for a supercell 12 Å wide. The electrons' smearing of 0.4 eV, with which the phonons were calculated, can hide a weak charge-density wave. For the sums over the Fermi surface, the phonons and their coupling were interpolated onto a much denser mesh.", "The resistivity that is given without an axis is the inverse of the conductivity's mean over directions, the mean free path is a mean too, and the plasma energy a root mean square.", "The wire is a square one along the best of three directions at right angles, whose walls scatter every electron diffusely. Wires in other directions may differ: in our two tests on cubic metals, they gave up to 7% more in NiAl, and about twice as much in ReO₃.", "In our tests on 19 superconductors, which were without spin–orbit coupling, λ in PBEsol missed the value inferred from experiment by a factor of 1.4 on average.", "It's in PBEsol since we don't run r²SCAN's linear response with spin–orbit coupling."], "caution": "Some of these results are doubtful; see the notes after them.", "structure": {"cell": {"a": 6.338, "c": 3.981}, "sites": [["Hf", "3f", 0.4102, 0, 0], ["Cu", "1a", 0, 0, 0], ["Cu", "3g", 0.7607, 0, 0.5], ["Ge", "2d", "1/3", "2/3", 0.5]], "relaxed_in": "r²SCAN", "starting_structure": "a calculated one from the Materials Project"}, "values": {"resistivity_300K_microohm_cm": 65, "resistivity_by_axis_300K_microohm_cm": {"a": 64, "c": 68}, "resistivity_rise_300K_percent_per_K": 0.36, "resistivity_77K_microohm_cm": 11, "resistivity_of_8nm_wire_along_best_of_three_axes_300K_microohm_cm": 95, "current_weighted_mean_free_path_300K_nm": 5.3, "drude_lifetime_300K_fs": 15, "electronic_thermal_conductivity_by_wiedemann_franz_300K_W_per_m_K": 11, "plasma_energy_eV": 2.3, "plasma_energy_by_axis_eV": {"a": 2.3, "c": 2.2}, "root_mean_square_fermi_speed_1e6_m_per_s": 0.28, "states_of_both_spins_at_fermi_level_per_eV_per_atom": 0.39, "electron_phonon_coupling_lambda": 0.3, "transport_electron_phonon_coupling": 0.32, "phonon_energy_below_which_half_of_the_transport_coupling_lies_meV": 15, "phonon_energy_below_which_half_of_the_resistivity_at_77K_lies_meV": 13}, "ground_state": {"method": "r²SCAN", "program": "dft", "energy_above_hull_meV_per_atom": 0, "magnetic_order": "none"}, "notes_on_the_results": {"notes": ["The values aren't for the structure given, but for the one to which it relaxes again in PBEsol without spin–orbit coupling, where its volume is 1.7% smaller.", "The density of states is averaged over much less than 0.1 eV, and a mean over that range differs from it.", "In μΩ cm, the resistivity is 1207 times the transport coupling, λ_tr, over the square of the plasma energy in eV, times 0.97 for how fully 300 K excites the phonons, and times 0.89 for the rest: the current favours the states that scatter least, and the bands change within kT of the Fermi level. The rise with temperature and the value at 77 K are by Ziman's formula, which at 77 K lay 10 to 80% above the full Boltzmann equation in our tests.", "The mean free path isn't scaled to the converged plasma energy, and its convergence with the mesh for the Fermi surface wasn't checked. With an eighth of the points on the mesh for the Fermi surface, the resistivity comes out 2% lower, and the wire's differs by 1%. The density of states on the mesh for the Fermi surface is 5% above the converged one, so λ is probably about as much too high. The figure that is given for the states at the Fermi level is the converged one, and not the mesh's. The phonons' own mesh wasn't refined. At q = (0, 0, 0.5) and q = (0.5, 0, 0.5) in the reciprocal axes of the cell that is given, where a distortion would double the primitive cell, the phonons are merely interpolated, so an instability there could be missed."]}, "run_times": {"this_property": ["PBEsol single point, 2 runs (9 atoms): 7 s (96 k-points) and 19 s (832 k-points) on 4 vCPUs (AMD EPYC).", "PBEsol relaxation (9 atoms, 360 k-points, 5 steps): 23 s on 4 vCPUs (AMD EPYC).", "PBEsol+SOC DFPT electron–phonon coupling with its ground state, Boltzmann resistivity and Eliashberg equations (9 atoms, 324 k-points, 12-point q-mesh, 6,144-point fine k- and q-mesh): 44 min on 60 vCPUs (Intel Xeon).", "Together these used 44 vCPU-hours."]}}